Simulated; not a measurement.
{"series": "Responses to fields and strains: Hf0.5Zr0.5O2 with 1 Zn on cation sites and 1 anion vacancy, in a cell of 32 formula units, as a (001) film", "what_changes": "the strain", "about": "These values are gathered from the members' own records, and the series may have further members that aren't given here. A pair of members is compared in the methods that have both. The methods disagree on it if two put it in opposite orders, each by more than any stated margin, and it's otherwise too close to tell if one is within that margin. Signs are counted likewise. A percentage is null where the mean size is within the margin. Agreement between methods doesn't show that they're right.", "quantities": [{"quantity": "the polar phase's static permittivity normal to the film", "methods_and_checks": ["DFT, for one domain at 0 K, from structures that the learned potential PET-MAD proposed. Each functional has its own relaxations. Against measurements, the static permittivity of stress-free cells in r²SCAN+rVV10 had errors of −31 to +145% (8 values) in HfO2 and its alloys and −11 to +27% (6 values) in ZrO2 and its alloys."], "members": [{"member": "-2%", "r²SCAN+rVV10": 25.6, "r²SCAN": 25.7, "PBEsol": 26.3, "LDA": 25.5}, {"member": "0%", "r²SCAN+rVV10": 24.8, "r²SCAN": 25.5, "PBEsol": 25.6, "LDA": 24.3}, {"member": "2%", "r²SCAN+rVV10": 26.4, "r²SCAN": 27.7, "PBEsol": 27.4, "LDA": 25.3}], "agreement": {"margin": 0.3, "all methods": {"on_each_member's_sign": {"agree": 3, "disagree": 0}, "on_each_pair's_order": {"agree": 1, "disagree": 0, "too_close_to_tell": 2}}, "r²SCAN against r²SCAN+rVV10": {"on_each_member's_sign": {"agree": 3, "disagree": 0}, "on_each_pair's_order": {"agree": 2, "disagree": 0, "too_close_to_tell": 1}, "mean_difference": 0.7, "mean_absolute_difference_as_percent_of_the_mean_size": 2.7, "mean_absolute_difference_in_changes_between_members_as_percent_of_their_mean_size": 75.0}, "PBEsol against r²SCAN+rVV10": {"on_each_member's_sign": {"agree": 3, "disagree": 0}, "on_each_pair's_order": {"agree": 3, "disagree": 0}, "mean_difference": 0.833, "mean_absolute_difference_as_percent_of_the_mean_size": 3.3, "mean_absolute_difference_in_changes_between_members_as_percent_of_their_mean_size": 18.8}, "LDA against r²SCAN+rVV10": {"on_each_member's_sign": {"agree": 3, "disagree": 0}, "on_each_pair's_order": {"agree": 2, "disagree": 0, "too_close_to_tell": 1}, "mean_difference": -0.567, "mean_absolute_difference_as_percent_of_the_mean_size": 2.2, "mean_absolute_difference_in_changes_between_members_as_percent_of_their_mean_size": 62.5}}}, {"quantity": "the polar phase's e33, in C/m²", "methods_and_checks": ["DFT, for one domain at 0 K, from structures that the learned potential PET-MAD proposed. Each functional has its own relaxations. Signs are for an axis along the polarisation, as counted from the fluorite structure. This quantity wasn't checked against measurements in HfO2 or ZrO2."], "members": [{"member": "-2%", "r²SCAN+rVV10": -0.77, "r²SCAN": -0.61, "PBEsol": -0.73, "LDA": -0.96}, {"member": "0%", "r²SCAN+rVV10": -1.39, "r²SCAN": -1.23, "PBEsol": -1.32, "LDA": -1.51}, {"member": "2%", "r²SCAN+rVV10": -1.95, "r²SCAN": -1.93, "PBEsol": -1.89, "LDA": -1.98}], "agreement": {"margin": 0.015, "all methods": {"on_each_member's_sign": {"agree": 3, "disagree": 0}, "on_each_pair's_order": {"agree": 3, "disagree": 0}}, "r²SCAN against r²SCAN+rVV10": {"on_each_member's_sign": {"agree": 3, "disagree": 0}, "on_each_pair's_order": {"agree": 3, "disagree": 0}, "mean_difference": 0.113, "mean_absolute_difference_as_percent_of_the_mean_size": 8.3, "mean_absolute_difference_in_changes_between_members_as_percent_of_their_mean_size": 11.9}, "PBEsol against r²SCAN+rVV10": {"on_each_member's_sign": {"agree": 3, "disagree": 0}, "on_each_pair's_order": {"agree": 3, "disagree": 0}, "mean_difference": 0.0567, "mean_absolute_difference_as_percent_of_the_mean_size": 4.1, "mean_absolute_difference_in_changes_between_members_as_percent_of_their_mean_size": 2.5}, "LDA against r²SCAN+rVV10": {"on_each_member's_sign": {"agree": 3, "disagree": 0}, "on_each_pair's_order": {"agree": 3, "disagree": 0}, "mean_difference": -0.113, "mean_absolute_difference_as_percent_of_the_mean_size": 8.3, "mean_absolute_difference_in_changes_between_members_as_percent_of_their_mean_size": 13.6}}}, {"quantity": "the polar phase's d33 with its plane clamped, in pm/V", "methods_and_checks": ["DFT, for one domain at 0 K, from structures that the learned potential PET-MAD proposed. Each functional has its own relaxations. Signs are for an axis along the polarisation, as counted from the fluorite structure. This quantity wasn't checked against measurements in HfO2 or ZrO2."], "members": [{"member": "-2%", "r²SCAN+rVV10": -1.85, "r²SCAN": -1.48, "PBEsol": -1.85, "LDA": -2.3}, {"member": "0%", "r²SCAN+rVV10": -3.62, "r²SCAN": -3.18, "PBEsol": -3.57, "LDA": -3.96}, {"member": "2%", "r²SCAN+rVV10": -5.53, "r²SCAN": -5.49, "PBEsol": -5.59, "LDA": -5.67}], "agreement": {"margin": 0.05, "all methods": {"on_each_member's_sign": {"agree": 3, "disagree": 0}, "on_each_pair's_order": {"agree": 3, "disagree": 0}}, "r²SCAN against r²SCAN+rVV10": {"on_each_member's_sign": {"agree": 3, "disagree": 0}, "on_each_pair's_order": {"agree": 3, "disagree": 0}, "mean_difference": 0.283, "mean_absolute_difference_as_percent_of_the_mean_size": 7.7, "mean_absolute_difference_in_changes_between_members_as_percent_of_their_mean_size": 10.9}, "PBEsol against r²SCAN+rVV10": {"on_each_member's_sign": {"agree": 3, "disagree": 0}, "on_each_pair's_order": {"agree": 3, "disagree": 0}, "mean_difference": -0.00333, "mean_absolute_difference_as_percent_of_the_mean_size": 1.0, "mean_absolute_difference_in_changes_between_members_as_percent_of_their_mean_size": 3.0}, "LDA against r²SCAN+rVV10": {"on_each_member's_sign": {"agree": 3, "disagree": 0}, "on_each_pair's_order": {"agree": 3, "disagree": 0}, "mean_difference": -0.31, "mean_absolute_difference_as_percent_of_the_mean_size": 8.5, "mean_absolute_difference_in_changes_between_members_as_percent_of_their_mean_size": 8.4}}}, {"quantity": "the monoclinic phase's static permittivity normal to the film, with its long axis (when stress-free) along the film's normal and its twofold axis in the film's plane", "methods_and_checks": ["DFT, for one domain at 0 K, from structures that the learned potential PET-MAD proposed. Each functional has its own relaxations. Against measurements, the static permittivity of stress-free cells in r²SCAN+rVV10 had errors of −31 to +145% (8 values) in HfO2 and its alloys and −11 to +27% (6 values) in ZrO2 and its alloys."], "members": [{"member": "-2%", "r²SCAN+rVV10": 15.2, "r²SCAN": 15.6, "PBEsol": 15.9, "LDA": 15.1}, {"member": "0%", "r²SCAN+rVV10": 15.6, "r²SCAN": 16.0, "PBEsol": 16.3, "LDA": 15.4}], "agreement": {"margin": 0.2, "all methods": {"on_each_member's_sign": {"agree": 2, "disagree": 0}, "on_each_pair's_order": {"agree": 1, "disagree": 0}}, "r²SCAN against r²SCAN+rVV10": {"on_each_member's_sign": {"agree": 2, "disagree": 0}, "on_each_pair's_order": {"agree": 1, "disagree": 0}, "mean_difference": 0.4, "mean_absolute_difference_as_percent_of_the_mean_size": 2.6, "mean_absolute_difference_in_changes_between_members_as_percent_of_their_mean_size": 0.0}, "PBEsol against r²SCAN+rVV10": {"on_each_member's_sign": {"agree": 2, "disagree": 0}, "on_each_pair's_order": {"agree": 1, "disagree": 0}, "mean_difference": 0.7, "mean_absolute_difference_as_percent_of_the_mean_size": 4.5, "mean_absolute_difference_in_changes_between_members_as_percent_of_their_mean_size": 0.0}, "LDA against r²SCAN+rVV10": {"on_each_member's_sign": {"agree": 2, "disagree": 0}, "on_each_pair's_order": {"agree": 1, "disagree": 0}, "mean_difference": -0.15, "mean_absolute_difference_as_percent_of_the_mean_size": 1.0, "mean_absolute_difference_in_changes_between_members_as_percent_of_their_mean_size": 25.0}}}, {"quantity": "the tetragonal phase's static permittivity normal to the film, with its fourfold axis in the film's plane", "methods_and_checks": ["DFT, for one domain at 0 K, from structures that the learned potential PET-MAD proposed. Each functional has its own relaxations. Against measurements, the static permittivity of stress-free cells in r²SCAN+rVV10 had errors of −31 to +145% (8 values) in HfO2 and its alloys and −11 to +27% (6 values) in ZrO2 and its alloys."], "members": [{"member": "0%", "note": "In r²SCAN the tetragonal cell has distorted with the cell's own period, and only 63% of the Hf and Zr that could have eight bonds keep them. That can halve its permittivity. The other methods are in a less distorted form.", "r²SCAN+rVV10": 75.6, "r²SCAN": 52.0, "PBEsol": 81.4, "LDA": 69.2}, {"member": "2%", "note": "In every method the tetragonal cell has distorted with the cell's own period, and only 7 to 55% of the Hf and Zr that could have eight bonds keep them. That can halve its permittivity. The tetragonal phase's ions don't respond linearly to fields of ±1 MV/cm in r²SCAN+rVV10, so its linear values may hold only for much smaller ones.", "r²SCAN+rVV10": 63.6, "r²SCAN": 39.7, "PBEsol": 32.9, "LDA": 51.1}], "agreement": {"margin": 0.5, "all methods": {"on_each_member's_sign": {"agree": 2, "disagree": 0}, "on_each_pair's_order": {"agree": 1, "disagree": 0}}, "r²SCAN against r²SCAN+rVV10": {"on_each_member's_sign": {"agree": 2, "disagree": 0}, "on_each_pair's_order": {"agree": 1, "disagree": 0}, "mean_difference": -23.7, "mean_absolute_difference_as_percent_of_the_mean_size": 34.1, "mean_absolute_difference_in_changes_between_members_as_percent_of_their_mean_size": 2.5}, "PBEsol against r²SCAN+rVV10": {"on_each_member's_sign": {"agree": 2, "disagree": 0}, "on_each_pair's_order": {"agree": 1, "disagree": 0}, "mean_difference": -12.4, "mean_absolute_difference_as_percent_of_the_mean_size": 26.2, "mean_absolute_difference_in_changes_between_members_as_percent_of_their_mean_size": 304.2}, "LDA against r²SCAN+rVV10": {"on_each_member's_sign": {"agree": 2, "disagree": 0}, "on_each_pair's_order": {"agree": 1, "disagree": 0}, "mean_difference": -9.45, "mean_absolute_difference_as_percent_of_the_mean_size": 13.6, "mean_absolute_difference_in_changes_between_members_as_percent_of_their_mean_size": 50.8}}}]}